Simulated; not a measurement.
{"formula": "Zr4PdCu3", "space_group": "Pmm2", "property": "Bader charges", "method": {"name": "r²SCAN, with Bader's analysis of the density", "program": "our DFT code", "known_error": "In our tests on over 100 crystals, our DFT code's and VASP's mean charges of an element differed by 0.01 e in the median, and by about 0.3 e at most, in perchlorates, where our DFT code's match a calculation with all the electrons."}, "notes": ["Sites are numbered by element in the order of the structure's list, and are given only where an element's atoms differ by 0.05 e or more.", "A Bader charge is not an oxidation state: in a salt it's usually smaller, and in an alloy it also counts how the atoms share the space.", "Our own script averages the atoms' charges, and gives any maximum of the density on a bond between two like atoms of a non-metal or metalloid to those atoms.", "Electrons between the atoms, as in an electride, count as an atom's unless the density has a maximum there."], "caution": "The crystal's structure or ground state is in some doubt; see the notes after the results.", "structure": {"cell": {"a": 3.306, "b": 4.178, "c": 10.377}, "sites": [["Zr", "1a", 0, 0, 0], ["Zr", "1b", 0, 0.5, 0.2872], ["Zr", "1c", 0.5, 0, 0.4887], ["Zr", "1d", 0.5, 0.5, 0.7871], ["Pd", "1a", 0, 0, 0.7175], ["Cu", "1b", 0, 0.5, 0.5596], ["Cu", "1c", 0.5, 0, 0.2134], ["Cu", "1d", 0.5, 0.5, 0.0659]], "relaxed_in": "r²SCAN", "starting_structure": "a calculated one from the Alexandria database"}, "values": {"mean_charges_e": {"Zr": 1.36, "Pd": -1.64, "Cu": -1.27}, "charges_of_unlike_sites_e": {"Zr1": 1.36, "Zr2": 1.28, "Zr3": 1.34, "Zr4": 1.47, "Cu1": -1.2, "Cu2": -1.31, "Cu3": -1.31}, "mean_basin_volumes_Å3": {"Zr": 16.0, "Pd": 22.8, "Cu": 18.9}}, "ground_state": {"method": "r²SCAN", "program": "our DFT code", "energy_above_hull_meV_per_atom": 41, "magnetic_order": "antiferromagnetic", "kind_of_order_is_decided_in_this_method": false}, "notes_on_the_results": {"notes": ["The remaining notes are on the crystal's structure and ground state.", "The magnetic order is undecided, since the lowest states are too close to rank with confidence. DFT often gives a metal weak moments that the real one lacks, so this one's may not be real."]}, "run_times": {"this_property": ["Our DFT code, r²SCAN single point with Bader charges (16 atoms, 312 k-points, spin-polarised): 90 s on 16 vCPUs (AMD EPYC)."]}}